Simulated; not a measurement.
{"formula": "Bi2Ga2Al2O9", "space_group": "Pbam", "property": "Bader charges", "method": {"name": "r²SCAN, with Bader's analysis of the density", "program": "our DFT code", "known_error": "In our tests on over 100 crystals, our DFT code's and VASP's mean charges of an element differed by 0.01 e in the median, and by about 0.3 e at most, in perchlorates, where our DFT code's match a calculation with all the electrons."}, "notes": ["Sites are numbered by element in the order of the structure's list, and are given only where an element's atoms differ by 0.05 e or more.", "A Bader charge is not an oxidation state: in a salt it's usually smaller, and in an alloy it also counts how the atoms share the space.", "Our own script averages the atoms' charges, and gives any maximum of the density on a bond between two like atoms of a non-metal or metalloid to those atoms.", "The values leave out spin–orbit coupling.", "The remaining notes are on the crystal's structure and ground state.", "With spin–orbit coupling a gap in r²SCAN is usually too narrow, so it needn't be nearer the real one than the gap without."], "structure": {"cell": {"a": 7.843, "b": 8.255, "c": 5.833}, "sites": [["Bi", "4g", 0.1766, 0.3276, 0], ["Ga", "4e", 0, 0, 0.2614], ["Al", "4h", 0.1455, 0.6591, 0.5], ["O", "2d", 0, 0.5, 0.5], ["O", "4g", 0.1489, 0.0646, 0], ["O", "4h", 0.142, 0.0887, 0.5], ["O", "8i", 0.1272, 0.7863, 0.251]], "relaxed_in": "r²SCAN", "starting_structure": "a calculated one from the Alexandria database"}, "values": {"mean_charges_e": {"Bi": 1.94, "Ga": 2.01, "Al": 2.57, "O": -1.45}, "charges_of_unlike_sites_e": {"O1": -1.69, "O2": -1.31, "O3": -1.5, "O4": -1.44}, "mean_basin_volumes_Å3": {"Bi": 20.2, "Ga": 6.8, "Al": 3.6, "O": 14.2}}, "ground_state": {"method": "r²SCAN", "program": "our DFT code", "energy_above_hull_meV_per_atom": 13, "magnetic_order": "none"}, "notes_on_the_results": {"notes": ["The remaining notes are on the crystal's structure and ground state.", "The crystal lies 13 meV per atom above another structure of this formula, one from the Materials Project in space group Pbam too but with its atoms arranged differently.", "Without spin–orbit coupling, a wide gap in r²SCAN of an oxide of Bi is typically within about 10% of the measured edge of absorption."]}, "run_times": {"this_property": ["Our DFT code, r²SCAN single point with Bader charges (30 atoms, 120 k-points): 16 s on 16 vCPUs (AMD EPYC)."]}}